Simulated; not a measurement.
{"formula": "YAu4In3", "space_group": "R-3m", "property": "orbital make-up of the electronic states", "method": {"name": "r²SCAN, with Löwdin's projections of the states", "program": "our DFT code", "known_error": "In our tests on 61 crystals, our DFT code and VASP agreed within 0.05 eV on a centre and 1 point on a share nine times in ten, but another choice of orbitals often changes a share by 10 to 60% of itself, and typically moves a centre by 0.1 eV, or by 0.3 for an early metal's d and 0.7 for a metal's p."}, "notes": ["Our DFT code projects the states on free atoms' orbitals, made orthogonal by Löwdin's method, and our own script averages over energy, so counts and shares are approximate.", "A shell's centre is the mean energy of the middle 80% of its filled states, over all its element's atoms, and its marks are the means around their 10% and 90% points. Its count includes its share of the bonds, so a formally empty shell has one too.", "Energies are from the Fermi level, and states are counted down to −12 eV, or −17 for Y 4d, In 5s and In 5p. A shell may have gaps between its marks, so its centre is a mean and needn't be a level. Weight in a distant band can pull a mark far out, and the centre too.", "Densities of states are of both spins, and are converged to about 5%, except beside narrow peaks and in dips. Those at the Fermi level are averaged over about 0.1 eV, so beside a steep edge they take in its tail.", "The rest of the states lies in shells that aren't named, such as most elements' outer s, or in no orbital, as between the atoms. Most metals' empty p shells aren't projected on, so their neighbours' counts and shares take in part of that weight.", "The d shell of Y is wide enough to take in part of the neighbours' states, so its weight in the filled states and at the Fermi level can be too high.", "These states are calculated without spin–orbit coupling, which would split Au 5d and In 5p."], "structure": {"cell": {"a": 4.646, "c": 27.131}, "sites": [["Y", "3a", 0, 0, 0], ["Au", "6c", 0, 0, 0.1225], ["Au", "6c", 0, 0, 0.386], ["In", "3b", 0, 0, 0.5], ["In", "6c", 0, 0, 0.2516]], "relaxed_in": "r²SCAN", "starting_structure": "a calculated one from the Alexandria database"}, "values": {"filled_shells": {"Y 4d": {"electrons_per_atom": 2.2, "centre_eV": -2.78, "lower_mark_eV": -6.4, "upper_mark_eV": -0.3}, "Au 5d": {"electrons_per_atom": 9.6, "centre_eV": -4.94, "lower_mark_eV": -6.0, "upper_mark_eV": -3.8}, "In 5s": {"electrons_per_atom": 1.3, "centre_eV": -5.76, "lower_mark_eV": -8.8, "upper_mark_eV": -1.2}, "In 5p": {"electrons_per_atom": 2.2, "centre_eV": -3.81, "lower_mark_eV": -7.5, "upper_mark_eV": -0.6}}, "states_at_the_fermi_level_per_eV_per_atom": 0.4, "mean_states_per_eV_per_atom_in_ranges_from_the_fermi_level": {"−1.5 to 0 eV": 0.35, "−0.3 to 0 eV": 0.37, "0 to 0.3 eV": 0.37, "0 to 1.5 eV": 0.35}, "shares_at_the_fermi_level_percent": {"In 5p": 44, "Y 4d": 24, "Au 5d": 10, "In 5s": 7, "the rest": 15}, "states_at_the_fermi_level_per_eV_per_atom_of_its_element": {"Y 4d": 0.76, "Au 5d": 0.08, "In 5s": 0.079, "In 5p": 0.47}}, "ground_state": {"method": "r²SCAN", "program": "our DFT code", "energy_above_hull_meV_per_atom": 91, "magnetic_order": "none"}, "notes_on_the_results": {"notes": ["Within 1.5 eV of the Fermi level the density of states, per eV and atom and averaged over about 0.1 eV, is highest (0.42) at +1.40 eV. Within 1.5 eV of the Fermi level it is lowest (0.28) at +1.15 eV."]}, "run_times": {"this_property": ["Our DFT code, r²SCAN single point with density of states (8 atoms, 9×9×9 k-mesh, 17×17×17 k-mesh for the density of states): 23 s on 16 vCPUs (AMD EPYC)."]}}